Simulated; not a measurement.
{"formula": "ZnS", "space_group": "P6_3mc", "property": "Seebeck coefficient against doping and temperature", "of": {"carriers": "holes"}, "method": {"name": "Boltzmann equation at a constant relaxation time, on r²SCAN's bands with spin–orbit coupling", "program": "The DFT code and BoltzTraP2 26.3.1", "known_error": "In our only tests with gaps over 1 eV in r²SCAN, on three oxides and TiCoSb, whose gaps reach 2.2 eV, it fell short of all 14 measured coefficients, typically by a third. Our checks add no k-points between the lines that a note describes, so a value can occasionally be off by several times what they show, above all where many bands cross near an edge, as in a supercell."}, "notes": ["Each mass is that of one parabolic band with as many holes and the same conductivity or Seebeck coefficient.", "The values without an axis are for grains of all orientations side by side.", "While one sign of carrier conducts, the coefficient depends on how the relaxation time changes with energy, and not on its length. The second set of values has scattering in proportion to the density of states, which in doped crystals missed measurements by more, nearly always falling short, and sometimes had the wrong sign.", "The highest power factor is sought among the dopings of 10¹⁷ to 10²¹ per cm³ that give the coefficient the carriers' own sign, and leave the Fermi level within 0.5 eV of the gap.", "Doping only moves the Fermi level in the static crystal's bands, which is crude at 10²¹ per cm³. Phonon drag and polarons are left out, and whether the crystal can be so doped or so heated isn't calculated.", "The remaining notes are on the crystal's structure and ground state.", "The gap in r²SCAN is typically 20 to 30% too narrow, by our tests."], "structure": {"cell": {"a": 3.81, "c": 24.913}, "sites": [["Zn", "2a", 0, 0, 0], ["Zn", "2b", "1/3", "2/3", 0.1249], ["Zn", "2b", "1/3", "2/3", 0.3751], ["Zn", "2b", "1/3", "2/3", 0.75], ["S", "2a", 0, 0, 0.0937], ["S", "2b", "1/3", "2/3", 0.2186], ["S", "2b", "1/3", "2/3", 0.4688], ["S", "2b", "1/3", "2/3", 0.8438]], "relaxed_in": "r²SCAN", "starting_structure": "a measured one from the Crystallography Open Database"}, "values": {"net_doping_per_cm3": [1e+18, 1e+19, 1e+20, 1e+21], "seebeck_coefficient_microvolt_per_K": {"300 K": [559, 363, 186, 66], "600 K": [671, 473, 281, 116], "900 K": [729, 531, 335, 155]}, "seebeck_coefficient_with_scattering_by_density_of_states_microvolt_per_K": {"300 K": [477, 283, 120, 44], "600 K": [599, 402, 216, null], "900 K": [665, 468, 275, null]}, "seebeck_coefficient_by_axis_microvolt_per_K": {"a": {"300 K": [562, 366, 190, 66], "600 K": [676, 478, 286, 119], "900 K": [735, 536, 341, 160]}, "c": {"300 K": [null, null, null, null], "600 K": [null, null, null, null], "900 K": [null, null, null, null]}}, "conductivity_over_relaxation_time_1e18_per_ohm_m_s": {"300 K": [0.022, 0.22, 2.1, null], "600 K": [0.02, 0.2, 2.0, null], "900 K": [null, null, null, null]}, "conductivity_over_relaxation_time_by_axis_1e18_per_ohm_m_s": {"a": {"300 K": [0.024, 0.24, 2.3, 22], "600 K": [0.023, 0.23, 2.2, 22], "900 K": [0.022, 0.22, 2.2, 22]}, "c": {"300 K": [null, null, null, null], "600 K": [null, null, null, null], "900 K": [null, null, null, null]}}, "fermi_level_below_the_valence_band_top_eV": {"300 K": [-0.1, -0.04, 0.04, 0.19], "600 K": [-0.26, -0.14, -0.01, 0.17], "900 K": [-0.45, -0.27, -0.08, 0.15]}, "conductivity_mass_in_electron_masses": {"300 K": [1.3, 1.3, 1.4, null], "600 K": [1.4, 1.4, 1.4, null], "900 K": [null, null, null, null]}, "seebeck_mass_in_electron_masses": {"300 K": [1.7, 1.7, 1.8, 2.2], "600 K": [2.0, 2.0, 2.0, 2.2], "900 K": [2.1, 2.1, 2.1, 2.1]}, "highest_power_factor_over_relaxation_time_1e10_W_per_m_K2_s": {"300 K": null, "600 K": null, "900 K": null}, "doping_at_that_power_factor_per_cm3": {"300 K": null, "600 K": null, "900 K": null}, "seebeck_coefficient_at_that_power_factor_microvolt_per_K": {"300 K": null, "600 K": null, "900 K": null}, "with_a_coefficient_of_at_least_100_microvolt_per_K": {"highest_power_factor_over_relaxation_time_1e10_W_per_m_K2_s": {"300 K": null}, "doping_at_that_power_factor_per_cm3": {"300 K": null}, "seebeck_coefficient_at_that_power_factor_microvolt_per_K": {"300 K": null}}, "gap_of_these_bands_eV": 2.7}, "ground_state": {"method": "r²SCAN", "program": "dft", "energy_above_hull_meV_per_atom": 0, "magnetic_order": "none"}, "notes_on_the_results": {"notes": ["The bands have a gap of 2.70 eV, against a gap of 2.72 eV without spin–orbit coupling.", "The sums count the calculated bands' states within 1.2 eV of the band edges, with BoltzTraP2's limit on the Fermi function's argument (fd._FD_XMAX) set to 60. For the second set, our script finds the mean squared velocity at each energy in bins of 0.005 meV, on up to eight randomly shifted k-meshes.", "BoltzTraP2 interpolated the bands from 122 k-points that symmetry leaves distinct, and misses further points near the edges by about 3 meV. The crystal's lattice planes lie up to 24.9 Å apart, so each k-point near a band edge was put on a line of 16 across the zone, at right angles to those planes. As a check, the sums were repeated with lines of half as many, and with a Fourier series that is smoother from one line to the next, each time with other random shifts. That changes the given tables of Seebeck coefficients and conductivities by 5% or less, with a coefficient's size taken as at least 86 μV/K and at most 500. Any that it changes by over 5%, or doesn't give, is null, as is an axis's coefficient wherever its conductivity is. So is any mass or power factor that rests on one, or itself changes by over 10%, or whose best doping isn't settled."]}, "run_times": {"this_property": ["r²SCAN+SOC single point with band energies, 4 runs (16 atoms, 36 k-points): from 22 s (bands at 14 k-points) to 75 s (bands at 82 k-points) on 16 vCPUs, summing to 2.6 min.", "BoltzTraP2, band interpolation and Boltzmann transport, 3 runs (16 atoms, 50 bands): from 38 s (74 irreducible k-points) to 1.9 min (122 irreducible k-points) on 4 vCPUs (AMD EPYC), summing to 4.2 min.", "Together these used 58 vCPU-minutes."]}}